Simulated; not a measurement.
{"formula": "Mg4CrRh5", "space_group": "P4/mmm", "property": "Bader charges", "method": {"name": "r²SCAN, with Bader's analysis of the density", "program": "our DFT code", "known_error": "In our tests on over 100 crystals, our DFT code's and VASP's mean charges of an element differed by 0.01 e in the median, and by about 0.3 e at most, in perchlorates, where our DFT code's match a calculation with all the electrons."}, "notes": ["Sites are numbered by element in the order of the structure's list, and are given only where an element's atoms differ by 0.05 e or more.", "A Bader charge is not an oxidation state: in a salt it's usually smaller, and in an alloy it also counts how the atoms share the space.", "Our own script averages the atoms' charges, and gives any maximum of the density on a bond between two like atoms of a non-metal or metalloid to those atoms.", "Electrons between the atoms, as in an electride, count as an atom's unless the density has a maximum there.", "The remaining notes are on the crystal's structure and ground state.", "r²SCAN puts the magnetic metals Cr, Fe and Co too low in energy beside many of their compounds, so one that has been made can seem unstable, most of all where that element is among its competing phases.", "r²SCAN can give a metal moments that are too large, or that the real one lacks, and can choose the wrong order."], "values": {"mean_charges_e": {"Mg": 1.58, "Cr": 0.95, "Rh": -1.46}, "charges_of_unlike_sites_e": {"Rh1": -1.59, "Rh2": -1.21, "Rh3": -1.64}, "mean_basin_volumes_Å3": {"Mg": 5.1, "Cr": 10.2, "Rh": 22.9}}, "structure": {"cell": {"a": 3.066, "c": 15.426}, "sites": [["Mg", "2g", 0, 0, 0.1997], ["Mg", "2g", 0, 0, 0.3994], ["Cr", "1a", 0, 0, 0], ["Rh", "1d", 0.5, 0.5, 0.5], ["Rh", "2h", 0.5, 0.5, 0.0929], ["Rh", "2h", 0.5, 0.5, 0.298]], "relaxed_in": "r²SCAN", "starting_structure": "a calculated one from the Alexandria database"}, "ground_state": {"method": "r²SCAN", "program": "our DFT code", "energy_above_hull_meV_per_atom": 17, "magnetic_order": "antiferromagnetic"}, "run_times": {"this_property": ["Our DFT code, r²SCAN single point with Bader charges (20 atoms, 288 k-points, spin-polarised): 67 s on 16 vCPUs (AMD EPYC)."]}}